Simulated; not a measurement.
{"formula": "Ti2GeSi", "space_group": "P2_1/m", "property": "pair of antisites", "of": {"defect": "Ge and Si on each other's sites", "charge": 0}, "method": {"name": "r²SCAN supercell, relaxed in a fixed cell", "program": "dft", "known_error": "It wasn't checked against measurement; in seven tests a larger cell changed it by up to 0.34 eV, and may change it by more where the two atoms aren't neighbours or leave their sites."}, "notes": ["Two nearby atoms of unlike elements, from among Ge, Si and Ti, were exchanged in a supercell of 64 atoms that repeats every 10.1 Å, and all atoms were relaxed in the fixed cell.", "An element's sites are numbered in the order in which the structure lists them."], "structure": {"cell": {"a": 5.04, "b": 3.675, "c": 6.623, "beta": 90.23}, "sites": [["Ti", "2e", 0.126, 0.25, 0.1672], ["Ti", "2e", 0.3637, 0.25, 0.6872], ["Ge", "2e", 0.8379, 0.25, 0.5505], ["Si", "2e", 0.6421, 0.25, 0.043]], "relaxed_in": "r²SCAN", "starting_structure": "an ordered model of a disordered alloy, made by putting other elements into a structure from the Materials Project or the Crystallography Open Database and relaxing it with the learned potential PET-OMat"}, "values": {"energy_to_exchange_two_nearby_atoms_eV": 0.16}, "ground_state": {"method": "r²SCAN", "program": "dft", "energy_above_hull_meV_per_atom": 15, "magnetic_order": "none"}, "notes_on_the_results": {"notes": ["The cheapest pair is Ge–Si (3.41 Å), whose exchange takes 0.16 eV.", "The mean distance to the atoms that were nearest to each site goes from 2.62 to 2.59 Å with Si on Ge's site (6 Ti and 2 Ge, which end at 2.49 to 2.75 Å) and from 2.52 to 2.55 Å with Ge on Si's site (5 Ti and 2 Si, which end at 2.46 to 2.61 Å).", "A learned potential (PET-OMat) gave DFT its first guesses, and found no other low minimum by pushing the atoms around this pair, leaving aside any in which it goes back. Also relaxed: Ge–Si (3.50 Å), at the same energy. Further pairs were relaxed only with that potential, which puts Ge–Ti2 (2.56 Å), Ge–Ti1 (2.63 Å), Ge–Ti2 (2.62 Å) and 7 more higher, though it can misrank them."]}, "run_times": {"this_property": ["The learned potential PET-OMat, relaxations of a supercell with an antisite pair (64 atoms, 12 defect positions): 48 s on 16 vCPUs (AMD EPYC).", "r²SCAN relaxation in a fixed cell, 3 runs (64 atoms, 18 k-points): from 41 s (3 steps) to 57 s (4 steps) on 16 vCPUs (AMD EPYC), summing to 2.5 min.", "r²SCAN single point, 7 runs: from 13 s (8 atoms, 1,152 k-points) to 2.4 min (64 atoms, 144 k-points) on 16 vCPUs (AMD EPYC), summing to 9.9 min.", "r²SCAN single point (8 atoms, 144 k-points): 8 s on 4 vCPUs (AMD EPYC).", "Together these used 3.5 vCPU-hours.", "Its runs, timed or not, include those on the perfect crystal."]}}